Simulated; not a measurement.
{"series": "Thermal ALD on NiAl(100) from Ni(acac)2", "what_changes": "the co-reactant", "about": "These values are gathered from the members' own records, and the series may have further members that aren't given here. A pair of members is compared in the methods that have both. The methods disagree on it if two put it in opposite orders, each by more than any stated margin, and it's otherwise too close to tell if one is within that margin. Signs are counted likewise. A percentage is null where the mean size is within the margin. Agreement between methods doesn't show that they're right.", "quantities": [{"quantity": "the width of the film's window of self-limited growth up to 400 °C, in K (25 for each temperature in it)", "methods_and_checks": ["Our own mean-field simulations of thermal ALD on one face of the film, every 25 °C from 50 to 650 °C, with rate constants from plane-wave DFT: rev-vdW-DF2's structures and vibrations, and each functional's single points. Doses are 10 Pa of the precursor for 2 s and 100 Pa of each co-reactant for 10 s. optB88-vdW is close kin to rev-vdW-DF2, and RPBE has no dispersion, which can give a molecule a false barrier to landing. The model has only the film's own surface and buries free carbon only where a quantity says so, so it can miss the decomposition that ends a real window. It assumes that by-products never return, so that an uphill cycle can run, that a dose of Si or B limits itself, and that just one layer of a compound film can react in a cycle, and mixes freely. It also assumes that H and a co-reactant's own species don't crowd the precursor's, though in DFT's layers they do. Many windows rest on that, so a note gives rev-vdW-DF2's value with shared crowding where it differs. Each cycle has its own list of steps, whose choice can change a carbon-bearing precursor's growth hundreds of times, and decide whether there is any. A full layer can jam, since a step's products need their whole size in it, which can give a false lack of growth. Growth can be very sensitive to those sizes: making one residue 7% smaller cut one cycle's a hundredfold, and giving fragments that differ only in H their own sizes, in place of one, moved some onsets by over 200 K, in several functionals alike. Growth counts as the film's where it's near its composition, the precursor doesn't go on depositing with its residues, and no one foreign solid stays favoured, with over one atom a nm² of its foreign elements on the face, through all the doses (in unlimited growth, the precursor's) of the last cycle, or of most of the last ones where they swing. One usually is after some dose, so a real film may be impure. Growth doesn't count as self-limited where a longer dose of the precursor, or of a co-reactant with Al or Zn, was found to raise the deposit steeply, to several layers. All four functionals put every checked deposition from a halide, a carbonyl or RuO4 too far uphill, by about half of its enthalpy's mean size, so a lack of growth, or etching, may be false even where they agree. This model missed our pass mark against published processes (70% of each outcome right, and temperatures within 50 K, better than guessing their median and 75% in order). So did an earlier version, whose cases guided its changes. It ran at its own doses, on flat faces, and is fitted to no case, but wasn't built blind to any. Growth counted, self-limited or not, at any temperature that the paper tried, unless one foreign solid stayed favoured. The figures are rev-vdW-DF2's. Its new cases are too few for a pass. Of 6 processes that grew the metal, it grew it in 3, but all of those are just old cases with one more dose. In 6 that grew an oxide or a nitride, it grew no metal, but nothing else either. For 7 precursors, its temperatures of decomposition were a mean 219 K from the published ones (42% of the absolute temperature; +162 K with its sign), or 120 K (23%; +40 K) if their carbon can become graphite, against 85 K for guessing their median. Many of the published ones are only upper bounds, and one is disputed. On the old cases, which are no test of the changes, it grew the metal in 19 of the 24 that did (RPBE in 4, and rev-vdW-DF2 in 2 if every adsorbate crowds every other), and wrongly in 3 of the 11 that didn't. It was off by 78 K (16%; +58 K) in 18 lowest reported temperatures of growth, against 47 K for guessing, and by 267 K (50%; +255 K) in 8 of decomposition, or 126 K (24%; +37 K) with graphite, against 86 K. Temperatures outside 50 to 650 °C count as those ends, and without graphite 9 of the 15 precursors didn't decompose below 650 °C. Most of the processes that grew the metal burn the ligands of Ru, Rh or Ir, and none confirms the model's growth from a chloride, or of a silicide or an aluminide. The model also missed our pass mark on published processes for Co, Cu, Ni, Pt, W and four nitrides, with no silicide or aluminide among them. They were listed beforehand, but the model was then changed after runs on closely related cycles, and a few weren't calculated. In rev-vdW-DF2 it grew the metal in 13 of 15 that did (7 if every adsorbate crowds every other, and 4 in RPBE), though two of those were only a Cu precursor's own decomposition. The count stayed at 13 until more of nitrogen's steps were added, which made it 14, but that came after these results had been seen, so the gain is no test. It grew the metal in just 2 of 12 more that had been set aside as poorer tests. It grew a conducting nitride in 2 of 10 that did, and only from 450 °C. Of 28 that gave an oxide, another nitride or nothing, it wrongly grew the conductor in 11 (4 with that crowding), and nothing in 14. With O₂ or O₃ as the only co-reactant, all 12 processes of Co, Cu, Ni and W really gave oxides, but it gave the metal in 7. It was off by a mean 122 K (23% of the absolute temperature; +89 K with its sign) in 11 lowest reported temperatures of growth, most of all on the nitrides, against 79 K for guessing their median. In 11 temperatures of decomposition, many only bounds and none on Cu or Ni, it was off by 264 K (51%; +264 K), or 135 K (26%; +84 K) with graphite, against 66 K. Those figures count as 650 °C the 2 that didn't grow below that, and the 7 that didn't decompose (1 with graphite)."], "members": [{"member": "Al(C2H5)3", "note": "As the precursor lands, a ligand already lets go of much of its hold on the metal, so its binding includes that, and its first barriers aren't those of the whole molecule. Whether a search finds such a form is partly chance, and can make similar precursors' binding differ by over 2 eV. The precursor's carbon has no sink in the model's main runs, so any that stays shuts the face, and limits the growth by assumption. A lack of deposition by the precursor alone, or a window's upper end, is therefore no sign that it's stable. In the other limit, if its carbon can also become graphite with no barrier, which may be too easy, the precursor alone still stops up to 650 °C in rev-vdW-DF2. Other residues, or fragments that don't reach bare C, can still shut the face, so that is no sign of stability either. Near or below the simulated amounts of O*, DFT's layers rebuild the face or react, so their saturation is unsure, and a real face may go on reacting.", "rev-vdW-DF2": 0.0, "r²SCAN+rVV10": 0.0, "optB88-vdW": 0.0, "RPBE": 0.0}, {"member": "Al(CH3)2Cl and then H2", "note": "As the precursor lands, a ligand already lets go of much of its hold on the metal, so its binding includes that, and its first barriers aren't those of the whole molecule. Whether a search finds such a form is partly chance, and can make similar precursors' binding differ by over 2 eV. The precursor's carbon has no sink in the model's main runs, so any that stays shuts the face, and limits the growth by assumption. A lack of deposition by the precursor alone, or a window's upper end, is therefore no sign that it's stable. In the other limit, if its carbon can also become graphite with no barrier, which may be too easy, the precursor alone still stops up to 650 °C in rev-vdW-DF2. Other residues, or fragments that don't reach bare C, can still shut the face, so that is no sign of stability either. At 375 °C in rev-vdW-DF2 the cycles don't settle, but swing, and their mean is given. Such swings need the model's uniform layer, and may not be real. Near or below the simulated amounts of O*, DFT's layers rebuild the face or react, so their saturation is unsure, and a real face may go on reacting.", "rev-vdW-DF2": 0.0, "r²SCAN+rVV10": 0.0, "optB88-vdW": 0.0, "RPBE": 0.0}, {"member": "Al(CH3)3", "note": "As the precursor lands, a ligand already lets go of much of its hold on the metal, so its binding includes that, and its first barriers aren't those of the whole molecule. Whether a search finds such a form is partly chance, and can make similar precursors' binding differ by over 2 eV. The precursor's carbon has no sink in the model's main runs, so any that stays shuts the face, and limits the growth by assumption. A lack of deposition by the precursor alone, or a window's upper end, is therefore no sign that it's stable. In the other limit, if its carbon can also become graphite with no barrier, which may be too easy, the precursor alone still stops up to 650 °C in rev-vdW-DF2. Other residues, or fragments that don't reach bare C, can still shut the face, so that is no sign of stability either. In r²SCAN+rVV10 the equations couldn't be integrated at some temperatures up to 400 °C, which count as giving no growth. Near or below the simulated amounts of O*, DFT's layers rebuild the face or react, so their saturation is unsure, and a real face may go on reacting.", "rev-vdW-DF2": 0.0, "r²SCAN+rVV10": 0.0, "optB88-vdW": 0.0, "RPBE": 0.0}, {"member": "Al(CH3)3 and then H2", "note": "As the precursor lands, a ligand already lets go of much of its hold on the metal, so its binding includes that, and its first barriers aren't those of the whole molecule. Whether a search finds such a form is partly chance, and can make similar precursors' binding differ by over 2 eV. The precursor's carbon has no sink in the model's main runs, so any that stays shuts the face, and limits the growth by assumption. A lack of deposition by the precursor alone, or a window's upper end, is therefore no sign that it's stable. In the other limit, if its carbon can also become graphite with no barrier, which may be too easy, the precursor alone still stops up to 650 °C in rev-vdW-DF2. Other residues, or fragments that don't reach bare C, can still shut the face, so that is no sign of stability either. At 100 and 375 °C in rev-vdW-DF2; 100 and 375 °C in optB88-vdW the cycles don't settle, but swing, and their mean is given. Such swings need the model's uniform layer, and may not be real. Near or below the simulated amounts of O*, DFT's layers rebuild the face or react, so their saturation is unsure, and a real face may go on reacting.", "rev-vdW-DF2": 0.0, "r²SCAN+rVV10": 0.0, "optB88-vdW": 0.0, "RPBE": 0.0}, {"member": "Al(CH3CH(CH2)CH3)3", "note": "As the precursor lands, a ligand already lets go of much of its hold on the metal, so its binding includes that, and its first barriers aren't those of the whole molecule. Whether a search finds such a form is partly chance, and can make similar precursors' binding differ by over 2 eV. The precursor's carbon has no sink in the model's main runs, so any that stays shuts the face, and limits the growth by assumption. A lack of deposition by the precursor alone, or a window's upper end, is therefore no sign that it's stable. In the other limit, if its carbon can also become graphite with no barrier, which may be too easy, the precursor alone still stops up to 650 °C in rev-vdW-DF2. Other residues, or fragments that don't reach bare C, can still shut the face, so that is no sign of stability either. Near or below the simulated amounts of O*, DFT's layers rebuild the face or react, so their saturation is unsure, and a real face may go on reacting.", "rev-vdW-DF2": 0.0, "r²SCAN+rVV10": 0.0, "optB88-vdW": 0.0, "RPBE": 0.0}, {"member": "Al(N(CH3)2)3 and then H2", "note": "As the precursor lands, a ligand already lets go of much of its hold on the metal, so its binding includes that, and its first barriers aren't those of the whole molecule. Whether a search finds such a form is partly chance, and can make similar precursors' binding differ by over 2 eV. The precursor's carbon has no sink in the model's main runs, so any that stays shuts the face, and limits the growth by assumption. A lack of deposition by the precursor alone, or a window's upper end, is therefore no sign that it's stable. In the other limit, if its carbon can also become graphite with no barrier, which may be too easy, the precursor alone still stops up to 650 °C in rev-vdW-DF2. Other residues, or fragments that don't reach bare C, can still shut the face, so that is no sign of stability either. Near or below the simulated amounts of O*, DFT's layers rebuild the face or react, so their saturation is unsure, and a real face may go on reacting.", "rev-vdW-DF2": 0.0, "r²SCAN+rVV10": 0.0, "optB88-vdW": 0.0, "RPBE": 0.0}, {"member": "AlCl3 and then H2", "note": "As the precursor lands, a ligand already lets go of much of its hold on the metal, so its binding includes that, and its first barriers aren't those of the whole molecule. Whether a search finds such a form is partly chance, and can make similar precursors' binding differ by over 2 eV. The precursor's carbon has no sink in the model's main runs, so any that stays shuts the face, and limits the growth by assumption. A lack of deposition by the precursor alone, or a window's upper end, is therefore no sign that it's stable. In the other limit, if its carbon can also become graphite with no barrier, which may be too easy, the precursor alone still stops up to 650 °C in rev-vdW-DF2. Other residues, or fragments that don't reach bare C, can still shut the face, so that is no sign of stability either. Near or below the simulated amounts of O*, DFT's layers rebuild the face or react, so their saturation is unsure, and a real face may go on reacting.", "rev-vdW-DF2": 0.0, "r²SCAN+rVV10": 0.0, "optB88-vdW": 0.0, "RPBE": 0.0}, {"member": "AlH(CH3)2", "note": "As the precursor lands, a ligand already lets go of much of its hold on the metal, so its binding includes that, and its first barriers aren't those of the whole molecule. Whether a search finds such a form is partly chance, and can make similar precursors' binding differ by over 2 eV. The precursor's carbon has no sink in the model's main runs, so any that stays shuts the face, and limits the growth by assumption. A lack of deposition by the precursor alone, or a window's upper end, is therefore no sign that it's stable. In the other limit, if its carbon can also become graphite with no barrier, which may be too easy, the precursor alone still stops up to 650 °C in rev-vdW-DF2. Other residues, or fragments that don't reach bare C, can still shut the face, so that is no sign of stability either. Near or below the simulated amounts of O*, DFT's layers rebuild the face or react, so their saturation is unsure, and a real face may go on reacting.", "rev-vdW-DF2": 0.0, "r²SCAN+rVV10": 0.0, "optB88-vdW": 0.0, "RPBE": 0.0}, {"member": "AlH3(N(CH3)3)", "note": "As the precursor lands, a ligand already lets go of much of its hold on the metal, so its binding includes that, and its first barriers aren't those of the whole molecule. Whether a search finds such a form is partly chance, and can make similar precursors' binding differ by over 2 eV. The precursor's carbon has no sink in the model's main runs, so any that stays shuts the face, and limits the growth by assumption. A lack of deposition by the precursor alone, or a window's upper end, is therefore no sign that it's stable. In the other limit, if its carbon can also become graphite with no barrier, which may be too easy, the precursor alone still stops up to 650 °C in rev-vdW-DF2. Other residues, or fragments that don't reach bare C, can still shut the face, so that is no sign of stability either. At 125 to 150 °C in r²SCAN+rVV10; 75 °C in optB88-vdW the cycles don't settle, but swing, and their mean is given. Such swings need the model's uniform layer, and may not be real. Near or below the simulated amounts of O*, DFT's layers rebuild the face or react, so their saturation is unsure, and a real face may go on reacting.", "rev-vdW-DF2": 0.0, "r²SCAN+rVV10": 0.0, "optB88-vdW": 0.0, "RPBE": 0.0}, {"member": "AlI3 and then H2", "note": "As the precursor lands, a ligand already lets go of much of its hold on the metal, so its binding includes that, and its first barriers aren't those of the whole molecule. Whether a search finds such a form is partly chance, and can make similar precursors' binding differ by over 2 eV. The precursor's carbon has no sink in the model's main runs, so any that stays shuts the face, and limits the growth by assumption. A lack of deposition by the precursor alone, or a window's upper end, is therefore no sign that it's stable. In the other limit, if its carbon can also become graphite with no barrier, which may be too easy, the precursor alone still stops up to 650 °C in rev-vdW-DF2. Other residues, or fragments that don't reach bare C, can still shut the face, so that is no sign of stability either. Near or below the simulated amounts of O*, DFT's layers rebuild the face or react, so their saturation is unsure, and a real face may go on reacting.", "rev-vdW-DF2": 0.0, "r²SCAN+rVV10": 0.0, "optB88-vdW": 0.0, "RPBE": 0.0}], "agreement": {"margin": 25.0, "all methods but RPBE": {"on_each_member's_sign": {"agree": 0, "disagree": 0, "too_close_to_tell": 10}, "on_each_pair's_order": {"agree": 0, "disagree": 0, "too_close_to_tell": 45}}, "all methods": {"on_each_member's_sign": {"agree": 0, "disagree": 0, "too_close_to_tell": 10}, "on_each_pair's_order": {"agree": 0, "disagree": 0, "too_close_to_tell": 45}}, "r²SCAN+rVV10 against rev-vdW-DF2": {"on_each_member's_sign": {"agree": 0, "disagree": 0, "too_close_to_tell": 10}, "on_each_pair's_order": {"agree": 0, "disagree": 0, "too_close_to_tell": 45}, "mean_difference": 0.0, "mean_absolute_difference_as_percent_of_the_mean_size": null, "mean_absolute_difference_in_changes_between_members_as_percent_of_their_mean_size": null}, "optB88-vdW against rev-vdW-DF2": {"on_each_member's_sign": {"agree": 0, "disagree": 0, "too_close_to_tell": 10}, "on_each_pair's_order": {"agree": 0, "disagree": 0, "too_close_to_tell": 45}, "mean_difference": 0.0, "mean_absolute_difference_as_percent_of_the_mean_size": null, "mean_absolute_difference_in_changes_between_members_as_percent_of_their_mean_size": null}, "RPBE against rev-vdW-DF2": {"on_each_member's_sign": {"agree": 0, "disagree": 0, "too_close_to_tell": 10}, "on_each_pair's_order": {"agree": 0, "disagree": 0, "too_close_to_tell": 45}, "mean_difference": 0.0, "mean_absolute_difference_as_percent_of_the_mean_size": null, "mean_absolute_difference_in_changes_between_members_as_percent_of_their_mean_size": null}}}]}